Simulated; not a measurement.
{"formula": "Ti3Rh2Zn", "space_group": "P-3m1", "property": "relaxed structure and formation energy", "method": {"name": "r²SCAN", "program": "dft", "known_error": "On alloys and other crystals with few anions or none in our tests, it missed measured formation enthalpies by 0.05 eV per atom and volumes by 1.5% on average. Its competing phases and elements may have used any of our builds. Put on one zero, their energies agreed within 0.13 meV per atom in nine of ten, but about one magnetic run in fifty ended in another state."}, "notes": ["The hull is built from a list of measured and predicted phases of these elements, in the same method. Most of those were relaxed by a learned potential and then loosely by DFT, which in a few left the potential's cell as it was.", "In our tests the cohesive energies of 22 transition metals missed by 0.4 eV per atom on average, and a compound carries its elements' errors in proportion.", "The states at the Fermi level are averaged over about 0.1 eV.", "A label such as Ti1 counts that element's sites, in the structure's order.", "The formation energy is relative to ω-Ti (lower in r²SCAN than its usual form), fcc Rh and hcp Zn.", "Our list of phases has no other structure of this formula, so none was compared."], "structure": {"cell": {"a": 4.351, "c": 5.532}, "sites": [["Ti", "1a", 0, 0, 0], ["Ti", "2d", "1/3", "2/3", 0.3152], ["Rh", "2d", "1/3", "2/3", 0.7821], ["Zn", "1b", 0, 0, 0.5]], "relaxed_in": "r²SCAN", "before_relaxation": {"source": "a calculated one from the Alexandria database", "space_group": "P-3m1", "cell": {"a": 4.384, "c": 5.532}, "sites": [["Ti", "1a", 0, 0, 0], ["Ti", "2d", "1/3", "2/3", 0.3136], ["Rh", "2d", "1/3", "2/3", 0.7869], ["Zn", "1b", 0, 0, 0.5]]}}, "values": {"formation_energy_eV_per_atom": -0.581, "energy_above_hull_meV_per_atom": 86, "cohesive_energy_eV_per_atom": 4.98, "band_gap_eV": 0.0, "states_at_fermi_level_per_eV_per_atom": 0.79, "unenhanced_sommerfeld_coefficient_mJ_per_K2_per_mol_of_atoms": 1.86, "density_g_per_cm3": 7.59, "volume_Å3_per_atom": 15.12, "magnetic_order": "none", "dimensions_of_bonding": 3, "is_polar": false, "nearest_neighbours_Å": {"Ti–Rh": 2.57, "Ti–Zn": 2.71}, "neighbours": {"Ti1": "2 Zn at 2.77 Å, 6 Rh at 2.79 Å and 6 Ti at 3.06 Å", "Ti2": "5 Rh (3 at 2.57, 1 at 2.58 and 1 at 2.95 Å), 3 Zn at 2.71 Å and 6 Ti (3 at 3.06 and 3 at 3.24 Å)", "Rh": "8 Ti at 2.57 to 2.95 Å and 3 Zn at 2.96 Å", "Zn": "8 Ti (6 at 2.71 and 2 at 2.77 Å) and 6 Rh at 2.96 Å"}, "shortest_distances_of_other_pairs_Å": {"Rh–Rh": 3.48}, "lowest_mixture_of_other_formulas": [{"formula": "Ti2Rh", "space_group": "I4/mmm", "share_of_atoms": 0.571, "formation_energy_eV_per_atom": -0.667, "structure_is_from": "the Materials Project"}, {"formula": "TiRh2Zn", "space_group": "Fm-3m", "share_of_atoms": 0.286, "formation_energy_eV_per_atom": -0.856, "structure_is_from": "the Materials Project"}, {"formula": "TiZn2", "space_group": "P6_3/mmc", "share_of_atoms": 0.143, "formation_energy_eV_per_atom": -0.29, "structure_is_from": "the Materials Project"}], "energy_above_that_mixture_meV_per_atom": 86}, "notes_on_the_results": {"notes": ["DFT reaches this structure both by itself and after a learned potential has taken the relaxation's first steps. No distortion of lower symmetry was looked for, except any that an order of spins or orbitals brings, so the crystal may be unstable against one.", "No lower state came from starting with parallel or opposed spins."]}, "run_times": {"relaxation_and_ground_state": ["The learned potential PET-MAD, first guess at the structure, which DFT may not use (6 atoms): 11 s on 4 vCPUs (Intel Xeon).", "r²SCAN single point, 15 runs: from 4 s (6 atoms, 108 k-points, spin-polarised) to 17 s (6 atoms, 448 k-points, spin-polarised, light settings) on 4 vCPUs, summing to 2.1 min.", "r²SCAN single point, 2 runs (12 atoms, spin-polarised, light settings): 8 s (256 k-points) and 19 s (224 k-points) on 16 vCPUs.", "r²SCAN relaxation, 2 runs (6 atoms): 6 s (144 k-points, 6 steps) and 12 s (525 k-points, 8 steps) on 4 vCPUs (AMD EPYC).", "r²SCAN single point with band energies (6 atoms, 486 k-points, bands at 231 k-points): 10 s on 4 vCPUs (AMD EPYC).", "Together these used 18 vCPU-minutes."]}}